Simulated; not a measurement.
{"formula": "V5As4", "space_group": "I4/m", "property": "surface energy and work function", "of": {"face": "(3 1 0)", "termination": "As, with V at 0.25 Å, As at 0.97 Å and V at 1.78 Å beneath it as cut"}, "method": {"name": "r²SCAN on a slab", "program": "dft"}, "notes": ["The cut isn't flat, but goes round some atoms.", "The cut breaks 12.6 V–As (2.47 to 2.48 Å) and 12.6 V–V (3.04 to 3.05 Å) bonds per nm², for the two new faces together.", "The slab is bare and stoichiometric. A learned potential (PET-OMat) chose its cut and starting positions, from which r²SCAN relaxed it."], "caution": "Some of these results are doubtful; see the notes after them.", "values": {"surface_energy_J_per_m2": null, "work_function_eV": null}, "structure": {"cell": {"a": 9.282, "c": 3.242}, "sites": [["V", "2a", 0, 0, 0], ["V", "8h", 0.3078, 0.3763, 0], ["As", "8h", 0.0585, 0.2814, 0]], "relaxed_in": "r²SCAN", "starting_structure": "a calculated one from the Open Quantum Materials Database", "slab": {"atoms": 36, "thickness_A": 11.7, "surface_cell": {"a": 3.24, "b": 14.77, "gamma": 83.7}}}, "ground_state": {"method": "r²SCAN", "program": "dft", "energy_above_hull_meV_per_atom": 36, "magnetic_order": "antiferromagnetic", "kind_of_order_is_decided_in_this_method": false}, "notes_on_the_results": {"notes": ["The slab, or the cell that it's set against, may not have kept the crystal's state of spins and orbitals. So its figures are unreliable, and none is given as a value.", "The remaining notes are on the crystal's structure and ground state.", "The magnetic order is undecided, since the lowest states are too close to rank with confidence. DFT often gives a metal weak moments that the real one lacks, so this one's may not be real."], "on_the_method": {"known_error": "None applies, since it gives no value."}}, "run_times": {"this_property": ["The learned potential PET-OMat, first guess at the structure, which DFT may not use (9 atoms): 7 s on 4 vCPUs (AMD EPYC).", "The learned potential PET-OMat, screening and relaxations of candidate slabs, 3 runs (at most 96 atoms): from 36 s (1 face) to 3.4 min (14 faces) on 16 vCPUs, summing to 4.9 min.", "r²SCAN relaxation in a fixed cell, 3 runs (spin-polarised, cell with vacuum): from 3.9 min (18 atoms, 72 k-points, 5 steps) to 16 min (36 atoms, 36 k-points, 8 steps) on 16 vCPUs (Intel Xeon), summing to 27 min.", "r²SCAN single point, 6 runs (spin-polarised): from 2.3 min (9 atoms, 1,360 k-points) to 8.6 min (36 atoms, 68 k-points, cell with vacuum) on 16 vCPUs (Intel Xeon), summing to 24 min.", "Together these used 15 vCPU-hours.", "These runs were for 3 cuts of its faces together."]}}